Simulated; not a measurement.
{"fragment": "AlH(CH3)2", "formula": "AlC2H7", "face": "θ-CuAl₂(001)", "about": "Part of a network of reactions for the thermal atomic layer deposition of CuAl2 on itself. The slab was cut from the crystal at rev-vdW-DF2's lattice (a = 6.044, c = 4.870 Å), and is 7.1 Å thick, with its lowest 55% of atoms held and Al outermost. In rev-vdW-DF2 it had the lowest surface energy of 29 endings of 9 low-index faces that aren't polar, each in its smallest cell, at chemical potentials midway between those of the film's equilibria with its two neighbouring solids. In rev-vdW-DF2's tests of this slab with Cl, CO and an adatom, a finer k-mesh than the energies' moved an energy of adsorption by up to 0.07 eV (5.8%), a wider cell (where the site was the same) by 0.02 eV (1.8%), and more held layers by 0.10 eV (8.0%), where the percentages are of those energies' mean size. The film is taken to be this form of the crystal, though it may grow in another, or be amorphous.", "method": "Plane-wave PAW DFT. rev-vdW-DF2 made the structures and vibrations, from starts that learned potentials proposed, and r²SCAN+rVV10, optB88-vdW and RPBE are single points on those structures. optB88-vdW is close kin to rev-vdW-DF2, so their agreement shows little, and RPBE has no dispersion, so it binds large fragments too weakly. A star marks what is adsorbed. Each fragment is alone in its cell on a clean face, where a film that grows is crowded and rough. Energies are electronic, with no zero-point energy unless they say so. The slab is Al64Cu24, with its lowest 48 atoms held, in a cell of 1.46 nm² by 25 Å, with a dipole correction. Its k-mesh is 3×3 for structures and 3×3 for energies, which are extrapolated from a Gaussian smearing of 0.2 eV. Each energy had a search for lower electronic states. rev-vdW-DF2's also tested for a magnet, and the other methods have spin only where it found one. Free molecules and solids were relaxed in rev-vdW-DF2 too, in cells and meshes of their own, and each method has one cutoff for them and the slab. Atoms count as bonded within 1.22 times the sum of their covalent radii plus 0.1 Å, and hollows of different stacking aren't told apart. Wavenumbers are with the slab held still, so by the reduced mass the stretch of a bond to one of its atoms is too low, by up to about half where that atom is much the lighter.", "search": "The learned potential PET-MAD relaxed 112 starts, which were made by bringing the free molecule down onto the face, and as that could put its centre on the slab, 48 more that were docked. It then tried 64 changes to the lowest. Another learned potential relaxed 144 more starts. DFT relaxed 5 of the proposed structures.", "known_errors": ["Against 9 binding energies of H, O and small molecules on Ru, Rh and Ir, derived from measurements, the mean absolute error was 0.33 eV (29% of the mean size) in rev-vdW-DF2, 0.49 (43%) in r²SCAN+rVV10, 0.33 (29%) in optB88-vdW and 0.29 (25%) in RPBE. In rev-vdW-DF2, all of them were too strong. RPBE's error is mostly that of NH₃ and two alkanes, which it binds too weakly or not at all. In rev-vdW-DF2, 7 differences between them of over 0.2 eV (0.61 on average) were 25% off, and 100% had the right sign. So rev-vdW-DF2 missed our pass mark (0.2 eV and 25%, with differences under 50% off and 85% right in sign). Trends between faces are barely tested. No measured case had a halogen, a precursor or a large ligand, or was on Mo or a compound.", "In all 26 whole reactions that were checked against tabulated enthalpies (of metal halides, carbonyls and RuO₄), all four methods put the way from the gaseous precursor to the film too far uphill, by a mean 1.6 to 1.9 eV a molecule (47% to 57% of the mean size). Their spread doesn't show this error, and how it's shared among the steps is unknown.", "A random 75 early fragments were searched again, about three times as hard and from another seed. In rev-vdW-DF2 that found a state over 0.1 eV lower (3% of a mean formation energy) in 6 of them, by at most 0.8 eV. The larger ones among them had had about 50 to 65 starts on PET-MAD, where later ones have 112."], "first_starts_that_became_something_else_on_PET-MAD": {"Al(CH3)2* + H*": 1}, "adsorption_energy_eV": {"reaction": "AlH(CH3)2(g) → AlH(CH3)2*", "rev-vdW-DF2": -1.53, "r²SCAN+rVV10": -1.71, "optB88-vdW": -1.57, "RPBE": -0.97, "range": "0.74 eV, 51% of their mean size (0.18 eV without RPBE)", "signs": "agree"}, "formation_energy_eV": {"reaction": "Al(solid) + 2 CH4(g) → AlH(CH3)2* + 0.5 H2(g)", "rev-vdW-DF2": 0.26, "r²SCAN+rVV10": 0.24, "optB88-vdW": 0.04, "RPBE": 0.84, "range": "0.80 eV, 232% of their mean size (0.22 eV without RPBE)", "signs": "agree"}, "desorption": {"about": "Whole, by detailed balance with an ideal gas, assuming that every collision sticks with no barrier, on 15 sites a nm². It may react sooner. The adsorbate's atoms vibrate harmonically on a rigid slab, with imaginary modes and those under 50 cm⁻¹ raised to that, which understates the entropy of what is loosely bound.", "°C": [200, 300, 400], "rev-vdW-DF2_zero_point_change_on_adsorbing_eV": 0.05, "free_energy_of_adsorption_at_10_Pa_eV": {"rev-vdW-DF2": [-0.23, 0.02, 0.28], "r²SCAN+rVV10": [-0.41, -0.16, 0.1], "optB88-vdW": [-0.27, -0.01, 0.24], "RPBE": [0.33, 0.59, 0.84]}, "log10_rate_constant_per_s": {"rev-vdW-DF2": [1.5, 4.2, 6.0], "r²SCAN+rVV10": [-0.4, 2.6, 4.7], "optB88-vdW": [1.2, 3.9, 5.8], "RPBE": [7.5, 9.1, 10.2], "range": [7.9, 6.5, 5.5], "range_without_RPBE": [1.9, 1.6, 1.3]}}, "in_rev-vdW-DF2": {"bonded": "Al to 3 Al; H to 1 Al", "bonds_to_the_slab_Å": {"Al1–Al(s)": [2.81, 2.81, 3.02], "H10–Al(s)": [1.74]}, "own_bonds_Å": {"Al1–C2": 1.98, "Al1–C6": 1.98, "Al1–H10": 1.74}, "bader_charge_e": -0.36, "bader_charges_e": {"Al1": 1.92, "C2": -0.71, "C6": -0.71}, "work_function_eV": {"clean": 4.06, "with_it": 4.09}, "largest_move_of_a_slab_atom_Å": 0.28, "wavenumbers_cm-1": "45 69 72 96 100 107 129 169 198 528 539 572 625 637 667 707 1026 1162 1167 1389 1391 1393 1401 1497 2915 2918 2986 2987 3004 3006", "poses_and_their_eV_above_it_on_the_structures_mesh": [["Al to 3 Al; H to 1 Al", 0.0], ["Al to 2 Al; H to 1 Al", 0.03], ["Al to 4 Al and 1 Cu; C to 1 Al; H to 1 Al", 0.1], ["Al to 4 Al and 1 Cu; C to 1 Al; H to 1 Al", 0.12]], "structure_Å": "Al1 0.00 0.00 2.30; C2 0.93 1.48 3.24; H3 1.15 1.14 4.27; H4 0.28 2.37 3.32; H5 1.88 1.80 2.78; C6 -1.48 -0.92 3.25; H7 -1.14 -1.15 4.27; H8 -2.37 -0.28 3.33; H9 -1.80 -1.87 2.79; H10 1.20 -1.20 1.89; Al(s) -1.41 -0.49 -0.07; Al(s) 0.49 1.41 -0.07; Al(s) 1.55 -1.55 0.23"}, "run_times": ["a search for a fragment's poses with the learned potential PET-MAD (98 atoms): 1,267 s on 16 vCPUs (AMD EPYC).", "relaxations with a learned potential, and not DFT (98 atoms): 26 s on one shared H100.", "rev-vdW-DF2 relaxation of a slab, 6 runs (88 to 98 atoms): 45 to 367 s each on 16 vCPUs (AMD EPYC).", "rev-vdW-DF2 single point on a slab, with a search for lower electronic states, 4 runs (88 to 98 atoms): 29 to 315 s each on 16 vCPUs (AMD EPYC).", "r²SCAN+rVV10 single point on a slab, with a search for lower electronic states, 2 runs (88 to 98 atoms): 112 to 177 s each on 16 vCPUs (AMD EPYC).", "optB88-vdW single point on a slab, with a search for lower electronic states, 2 runs (88 to 98 atoms): 32 to 63 s each on 16 vCPUs (AMD EPYC).", "RPBE single point on a slab, with a search for lower electronic states, 2 runs (88 to 98 atoms): 34 to 56 s each on 16 vCPUs (AMD EPYC).", "rev-vdW-DF2 force constants of an adsorbate by finite differences in the DFT code, 2 runs (98 atoms): 665 to 1,003 s each on 16 vCPUs (AMD EPYC)."]}